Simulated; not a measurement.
{"formula": "Cu6Hg3As4S12", "space_group": "R3", "property": "point defect", "of": {"defect": "Cu vacancy", "site": ["Cu", "9b", 0.0347, 0.5964, 0]}, "method": {"name": "HSE06 supercell at one k-point, with the atoms held where r²SCAN left them after a search in PBEsol, and corrected for its size", "program": "VASP 6.6.1, with our DFT code for the band gap and the permittivities, and pydefect 0.10.1 for the correction"}, "notes": ["Charges from +1 to −1 were calculated, in a supercell of 50 atoms whose images lie 10.1 Å apart. There, at one mean-value k-point, away from Γ, VASP relaxed eight defect structures with PBEsol, and then, with r²SCAN, the best at each charge that the defect held. A relaxation stops, often at its first step in the second functional, once it is predicted to gain under 4 meV more in the first or 8 meV in the second, and that gain is counted. One that runs out of steps may have up to 50 meV left. The size correction (after Kumagai and Oba) uses a static permittivity of 15.3 to 15.5 by axis, from our DFT code's perturbation theory with r²SCAN. That functional gives this crystal a direct gap of only 0.53 eV, so the permittivity is a rough one, from a coarse k-mesh that avoids the points of high symmetry. Of two sites it is on the one that is lowest at a charge of −1, by 0.11 eV in PBEsol. Its other charges were started only there, and on another site its levels may differ.", "VASP then ran HSE06 on three of the defect's structures and on the perfect cell, with the atoms held. Those are the states that were stable in r²SCAN or might become so, and the hybrid hasn't tested any other charge. The valence-band top is the perfect cell's highest level, moved by r²SCAN's step from its k-point to the true top, and the gap of 1.2 eV is HSE06's by our DFT code. These values leave out spin–orbit coupling, which hardly changes the ground state's gap.", "A shallow level's depth isn't the hybrid's own, since the model takes its mass and permittivity from the study in r²SCAN.", "The remaining notes are on the crystal's structure and ground state.", "r²SCAN puts Cu's and Ag's filled d levels too high, so such a compound's gap is typically 0.6 to 1.1 eV too narrow, and can close."], "caution": "Some of these results are doubtful; see the notes after them.", "values": {"host_band_gap_eV": 1.25, "stable_charges": [0, -1], "transition_levels": [{"charges": "0/-1", "above_valence_band_eV": 0.04, "below_conduction_band_eV": 1.21, "kind": "shallow acceptor"}]}, "structure": {"cell": {"a": 13.78, "c": 9.332}, "sites": [["Cu", "9b", 0.0347, 0.5964, 0], ["Cu", "9b", 0.0515, 0.1551, 0.6728], ["Hg", "9b", 0.109, 0.3638, 0.9971], ["As", "3a", 0, 0, 0.3093], ["As", "9b", 0.1698, 0.1164, 0.9906], ["S", "9b", 0.0386, 0.6099, 0.754], ["S", "9b", 0.0588, 0.1665, 0.4266], ["S", "9b", 0.11, 0.3448, 0.7197], ["S", "9b", 0.1933, 0.1295, 0.7486]], "relaxed_in": "r²SCAN", "starting_structure": "a measured one from the Crystallography Open Database"}, "ground_state": {"method": "r²SCAN", "program": "our DFT code", "energy_above_hull_meV_per_atom": 29, "magnetic_order": "none"}, "notes_on_the_results": {"notes": ["As the Fermi level rises through the gap, the defect's charge goes from 0 to −1. (0/−1) is shallow: no deeper state of its hole was found, and a hydrogen-like model with a calculated band mass of 0.71 free-electron masses binds it by roughly 0.041 eV. No positive state was found to be stable in the gap (though the crossing (+1/−1) lies only 0.13 eV inside the valence band).", "Counting from the valence-band top, the study from r²SCAN's energies, in the same gap, has (0/−1) shallow, about 0.041 eV from the valence-band top by a hydrogen-like model.", "At a charge of −1, its 4 nearest S (at first 2.30 Å away) move by under 0.05 Å on average.", "In HSE06 some of the charge is in a band at a charge of 0, so that state is left out.", "At a charge of +1, HSE06 leaves a force of 0.8 eV/Å, net of any in the perfect cell, on an atom of a localised state that misses being stable by 0.30 eV, so that state might gain up to some tenths of an eV by relaxing.", "These further numbers aren't settled. A state at a charge of 0 isn't counted, since some of the charge is in a band. If it is counted, then by HSE06's own states, at +1, 0 and −1, (0/−1) lies 0.04 eV above the valence-band top. The energy of so spread a hole depends on the cell. At its one k-point, the perfect crystal's highest filled level lies 0.23 eV below the valence-band top, and the hole gains up to 0.13 eV by exchange with itself."], "on_the_method": {"known_error": "This sort of defect wasn't checked systematically, but donors' levels deeper than 0.1 eV were 0.3 eV from measured ones on average, and anion vacancies' 0.5 eV."}}, "run_times": {"this_property": ["Our DFT code, HSE06 single point with band energies (25 atoms, 28 k-points, bands at 2 k-points): 4.8 min on 16 vCPUs (AMD EPYC).", "Our DFT code, r²SCAN single point with band energies (25 atoms, 54 k-points, bands at 4 k-points): 15 s on 16 vCPUs (AMD EPYC).", "Our DFT code, r²SCAN DFPT permittivity and Born charges with their ground state (25 atoms, 3×3×3 k-mesh): 11 min on 16 vCPUs (AMD EPYC).", "Our DFT code, r²SCAN DFPT Γ-point phonons with their ground state (25 atoms, 3×3×3 k-mesh): 2.9 min on 16 vCPUs (AMD EPYC).", "pydefect, finite-size charge corrections, 9 runs: 2 to 3 s each on 4 vCPUs, summing to 19 s.", "Its runs, timed or not, include those on the perfect crystal, and the semilocal search for the defect's structures."]}}